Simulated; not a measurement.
{"formula": "Rb2Th(BO3)2", "space_group": "R-3m", "property": "relaxed structure and formation energy", "method": {"name": "r²SCAN", "program": "our DFT code", "known_error": "On oxides and halides in our tests, it missed measured formation enthalpies by 0.07 eV per atom and volumes by 1% on average. Its competing phases and elements may have used any of our builds. Put on one zero, their energies agreed within 0.13 meV per atom in nine of ten, but about one magnetic run in fifty ended in another state."}, "notes": ["A learned potential took the relaxation's first steps, and DFT finished it. No distortion of lower symmetry was looked for, except any that an order of spins or orbitals brings, so the crystal may be unstable against one.", "The values with spin–orbit coupling rest on a further run, with no atom moved. All the others leave it out. In our tests on ThN and ThTe, the coupling raised the formation energy by 0.01 eV per atom in our DFT code, but by 0.06 and 0.03 in VASP.", "The hull is built from a list of measured and predicted phases of these elements, in the same method. Most of those were relaxed by a learned potential and then loosely by DFT, which in a few left the potential's cell as it was.", "In our tests the cohesive energies of Th to Cm missed by up to 1 eV per atom.", "The formation energy is relative to bcc Rb, fcc Th, α-rhombohedral B and O₂ molecules.", "Our list of phases has no other structure of this formula, so none was compared.", "Thorium has no stable isotope, so this crystal is radioactive.", "The gap in r²SCAN is typically 20 to 30% too narrow, by our tests."], "values": {"formation_energy_eV_per_atom": -2.896, "energy_above_hull_meV_per_atom": 22, "cohesive_energy_eV_per_atom": 6.25, "band_gap_eV": 4.67, "gap_is_direct": true, "least_direct_gap_eV": 4.67, "density_g_per_cm3": 5.02, "volume_Å3_per_atom": 15.65, "magnetic_order": "none", "formation_energy_with_spin_orbit_eV_per_atom": -2.897, "band_gap_with_spin_orbit_eV": 4.67, "least_direct_gap_with_spin_orbit_eV": 4.67, "dimensions_of_bonding": 3, "is_polar": false, "nearest_neighbours_Å": {"B–O": 1.38, "Th–O": 2.31, "Rb–O": 2.98}, "neighbours": {"Rb": "9 O (6 at 2.98 and 3 at 3.17 Å)", "Th": "6 O at 2.31 Å [ThO₆ octahedron]", "B": "3 O at 1.38 Å", "O": "1 B at 1.38 Å, 1 Th at 2.31 Å and 3 Rb (2 at 2.98 and 1 at 3.17 Å)"}, "shortest_distances_of_other_pairs_Å": {"Rb–B": 3.38, "Rb–Rb": 3.59, "Rb–Th": 3.97}, "lowest_mixture_of_other_formulas": [{"formula": "RbBO2", "space_group": "R-3c", "share_of_atoms": 0.727, "formation_energy_eV_per_atom": -2.44, "structure_is_from": "the Materials Project"}, {"formula": "ThO2", "space_group": "Fm-3m", "share_of_atoms": 0.273, "formation_energy_eV_per_atom": -4.194, "structure_is_from": "the Materials Project"}], "energy_above_that_mixture_meV_per_atom": 22}, "structure": {"cell": {"a": 5.586, "c": 19.109}, "sites": [["Rb", "6c", 0, 0, 0.2077], ["Th", "3a", 0, 0, 0], ["B", "6c", 0, 0, 0.4064], ["O", "18h", 0.1427, 0.8573, 0.5938]], "relaxed_in": "r²SCAN", "before_relaxation": {"source": "a calculated one from the Alexandria database", "space_group": "R-3m", "cell": {"a": 5.627, "c": 19.624}, "sites": [["Rb", "6c", 0, 0, 0.2092], ["Th", "3a", 0, 0, 0], ["B", "6c", 0, 0, 0.4043], ["O", "18h", 0.1428, 0.8572, 0.5958]]}}, "notes_on_the_results": {"notes": ["Through its 6 O, Th shares corners with 6 B. Through its 3 O, B shares corners with 3 Th. That count leaves out Rb.", "No moments survive from a start with parallel spins.", "The band gap is direct, at Γ."]}, "run_times": {"relaxation_and_ground_state": ["The learned potential PET-MAD, first guess at the structure, which DFT may not use (11 atoms): 13 s on 4 vCPUs (AMD EPYC).", "Our DFT code, r²SCAN single point, 3 runs (11 atoms): from 7 s (36 k-points) to 13 s (4×4×4 k-mesh, spin-polarised) on 4 vCPUs (Intel Xeon), summing to 32 s.", "Our DFT code, r²SCAN relaxation (11 atoms, 4×4×4 k-mesh, 6 steps): 12 s on 4 vCPUs (Intel Xeon).", "Our DFT code, r²SCAN single point with band energies, 2 runs (11 atoms, 4×4×4 k-mesh): 7 s (bands at 3 k-points) and 12 s (bands at 50 k-points) on 4 vCPUs (Intel Xeon).", "Our DFT code, r²SCAN+SOC single point with band energies (11 atoms, 36 k-points, bands at 8 k-points): 14 s on 4 vCPUs (Intel Xeon).", "Together these used 6.0 vCPU-minutes."]}}